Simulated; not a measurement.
{"material": "amorphous Zn₅₀Hf₂₅Mg₂₅ oxide", "nominal_atomic_percent": {"Hf": 11.11, "Mg": 11.11, "O": 55.56, "Zn": 22.22}, "how_its_cells_were_made": "The learned potential PET-MAD-S 1.6 cooled 6 melts of about 99 atoms (starting temperature 3700 to 4200 K) at 82 to 270 K/ps, with its pressure corrected to DFT's, to 45% of their starting temperature, and then to 300 K in a few ps. VASP, in r²SCAN+rVV10 without spin, then relaxed each glass's atoms and volume at 0 K. Springs kept the hot anions from pairing. So fast a quench leaves more disorder than a real glass has, and the composition may really crystallise or unmix.", "cell": "Number 3 of 6. One cell's values scatter about the glass's.", "atoms_in_the_cell": {"Hf": 11, "Mg": 11, "O": 55, "Zn": 22}, "structure": {"method": "A learned potential's quench, last relaxed in r²SCAN+rVV10 by our DFT code.", "cubic_cell_side_angstrom": 10.6, "positions_angstrom": {"Hf": [[4.79, 9.41, 8.41], [6.64, 4.75, 3.84], [5.92, 0.82, 3.4], [2.12, 4.47, 0.35], [8.21, 6.17, 0.79], [7.07, 1.59, 9.16], [3.0, 0.93, 5.33], [1.01, 9.28, 4.42], [7.19, 7.27, 7.99], [2.09, 4.07, 7.21], [10.52, 6.55, 9.11]], "Mg": [[1.33, 3.83, 4.06], [10.39, 6.79, 3.35], [3.19, 6.43, 2.85], [0.3, 9.99, 9.87], [7.25, 10.25, 6.26], [1.83, 9.34, 7.65], [4.04, 3.68, 3.31], [8.3, 0.66, 1.21], [10.47, 1.41, 7.05], [5.65, 7.51, 3.09], [3.15, 9.54, 2.09]], "O": [[6.62, 5.11, 10.55], [5.54, 2.6, 10.1], [3.86, 0.25, 9.46], [8.1, 3.88, 5.06], [6.8, 5.36, 7.81], [8.87, 2.49, 8.38], [4.11, 4.94, 7.55], [6.27, 9.48, 4.46], [6.38, 2.7, 7.59], [5.12, 4.23, 5.03], [9.71, 7.19, 1.64], [8.76, 0.88, 5.98], [9.4, 6.11, 7.35], [6.87, 7.55, 1.47], [1.58, 9.46, 0.78], [0.2, 10.47, 2.95], [4.58, 0.26, 2.07], [1.44, 5.82, 8.0], [6.01, 8.13, 9.45], [0.23, 8.44, 8.63], [2.41, 4.85, 5.34], [2.65, 2.23, 3.79], [3.62, 9.96, 6.75], [6.46, 10.59, 7.99], [4.09, 7.13, 4.6], [7.85, 0.74, 3.06], [3.85, 5.35, 10.3], [3.11, 2.26, 6.88], [1.28, 6.26, 0.07], [8.5, 7.27, 9.63], [5.09, 1.26, 5.14], [5.85, 2.83, 2.77], [2.96, 9.87, 4.05], [1.08, 0.31, 5.69], [3.12, 8.22, 8.9], [8.2, 2.34, 0.3], [5.43, 7.81, 6.97], [10.45, 5.15, 4.21], [2.51, 4.59, 2.35], [8.13, 8.53, 6.68], [9.27, 9.89, 0.32], [9.52, 4.9, 10.05], [3.93, 7.79, 1.6], [1.59, 7.53, 3.43], [8.03, 4.68, 2.24], [2.21, 3.39, 9.21], [9.75, 8.32, 4.47], [10.49, 2.46, 3.63], [6.73, 0.17, 0.09], [6.96, 6.6, 4.36], [0.99, 0.49, 8.45], [0.35, 3.31, 6.59], [0.92, 2.77, 0.85], [5.12, 5.51, 2.62], [1.3, 8.16, 6.16]], "Zn": [[4.9, 5.97, 6.05], [3.32, 6.36, 8.61], [4.55, 8.84, 5.38], [4.89, 0.91, 0.33], [7.91, 2.57, 6.42], [9.92, 2.99, 10.41], [5.22, 6.4, 0.69], [2.57, 1.53, 8.87], [10.41, 8.99, 1.63], [2.5, 7.87, 0.14], [9.45, 0.91, 4.16], [1.11, 1.61, 2.39], [6.65, 3.43, 1.03], [9.29, 3.81, 3.32], [7.87, 8.22, 4.67], [7.42, 8.92, 0.07], [8.32, 4.43, 8.5], [4.94, 2.91, 6.42], [5.37, 4.4, 9.06], [2.19, 6.71, 5.31], [9.99, 7.97, 6.64], [9.75, 4.78, 5.96]]}}, "density": {"method": "The volume that VASP's r²SCAN+rVV10 gave after the learned potential's quench.", "known_error": "It was 4% from the measured density (root mean square) in 45 oxide glasses and dense films.", "g_per_cm3": 6.34}, "thermal_conductivity": {"method": "Calculated by the harmonic theory of Allen and Feldman, in r²SCAN+rVV10 without spin, by our plane-wave PAW DFT code. That relaxed the cell's atoms again at its volume, to 0.003 eV/Å, and found its force constants by perturbation theory, at 500 eV and Γ. They were interpolated to 4×4×4 wavevectors, with the long-ranged forces of the Born charges. A mode's diffusivity sums its couplings to the others by the heat flux, and we gave that sum's delta function a Gaussian's standard deviation of 1.1 meV, which is four spacings of the lower half of the modes. The modes have Bose–Einstein statistics, and the structure is frozen at every temperature. Anharmonicity, the long free paths of sound waves, any electrons' heat and a film's interfaces are left out.", "known_error": "It usually reads low, and it failed its check on films. For about 55 bulk oxide glasses at room temperature, it gave a median 0.8 of the measured value, and 0.65 to 1.1 for eight in ten. About a quarter of those were measured as diffusivities, which we multiplied by our own heat capacities. For 19 oxide and nitride films the median was 0.8 too, but that range was 0.5 to 1.6, and it predicted the changes between one laboratory's films no better than assuming none. In–Zn and In–Ga–Zn oxides read 0.45 to 0.75, and no oxide of Hf or Zr could be checked. Other temperatures are nearly unchecked, and the cold values can be much lower still, as Si₃N₄'s was at 100 K.", "at_300_k_w_per_m_k": 0.799, "along_x_y_and_z_at_300_k_w_per_m_k": [0.815, 0.827, 0.756], "by_temperature_w_per_m_k": {"100 K": 0.414, "150 K": 0.563, "200 K": 0.671, "250 K": 0.747, "300 K": 0.799, "400 K": 0.864, "500 K": 0.899, "600 K": 0.92}}, "dielectric_response": {"method": "Perturbation theory in r²SCAN+rVV10 by our DFT code, on a shifted 2×2×2 mesh, with the ions' part from the harmonic modes at Γ. One soft mode can dominate that part in a cell.", "known_error": "These weren't themselves checked against measurements. In 356 oxide cells both constants were a median 2% above those of a method in VASP, whose static constant erred by about 25% against measured oxides. That one was 1.6 to 1.8 times too high for five of nine films with much La or Zr, and only 0.4 to 0.6 of the four highest measured constants, those of Nb₂O₅, SrTa₂O₆, LaLuO₃ and a bismuth borate.", "electronic_dielectric_constant": 3.86, "static_dielectric_constant": 15.1, "mean_born_charges_e": {"Hf": 4.72, "Mg": 2.07, "O": -2.2, "Zn": 2.11}}, "notes_on_the_results": {"remarks": ["1 of the 6 melts showed Bragg peaks at first, and ended amorphous only when cooled again, faster."]}, "run_times": ["r²SCAN+rVV10 relaxation, perturbation theory with a field and Allen–Feldman sums in our DFT code (99 atoms): 670 s on 16 vCPUs (AMD EPYC)."]}